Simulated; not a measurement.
{"formula": "AgAuZnAl", "space_group": "F-43m", "property": "orbital make-up of the electronic states", "method": {"name": "r²SCAN, with Löwdin's projections of the states", "program": "our DFT code", "known_error": "In our tests on 61 crystals, our DFT code and VASP agreed within 0.05 eV on a centre and 1 point on a share nine times in ten, but another choice of orbitals often changes a share by 10 to 60% of itself, and typically moves a centre by 0.1 eV, or by 0.3 for an early metal's d and 0.7 for a metal's p."}, "notes": ["Our DFT code projects the states on free atoms' orbitals, made orthogonal by Löwdin's method, and our own script averages over energy, so counts and shares are approximate.", "A shell's centre is the mean energy of the middle 80% of its filled states, over all its element's atoms, and its marks are the means around their 10% and 90% points. Its count includes its share of the bonds, so a formally empty shell has one too.", "In our tests against measurement (in arXiv:1505.05245 and arXiv:2007.11150), r²SCAN put the d states of Zn and Cd 1.6 to 3.2 eV too high.", "Energies are from the Fermi level, and states are counted down to −12 eV, or −17 for Zn 3d and Al 3p. A shell may have gaps between its marks, so its centre is a mean and needn't be a level. Weight in a distant band can pull a mark far out, and the centre too.", "Densities of states are of both spins, and are converged to about 5%, except beside narrow peaks and in dips. Those at the Fermi level are averaged over about 0.1 eV, so beside a steep edge they take in its tail.", "These states are calculated without spin–orbit coupling, which would split Au 5d."], "caution": "Some of these results are doubtful; see the notes after them.", "structure": {"cell": {"a": 6.31}, "sites": [["Ag", "4a", 0, 0, 0], ["Au", "4b", 0.5, 0.5, 0.5], ["Zn", "4c", 0.25, 0.25, 0.25], ["Al", "4d", 0.75, 0.75, 0.75]], "relaxed_in": "r²SCAN", "starting_structure": "a calculated one from the Alexandria database"}, "values": {"filled_shells": {"Ag 4d": {"electrons_per_atom": 9.8, "centre_eV": -6.04, "lower_mark_eV": -7.5, "upper_mark_eV": -4.7}, "Au 5d": {"electrons_per_atom": 9.7, "centre_eV": -5.83, "lower_mark_eV": -7.6, "upper_mark_eV": -4.4}, "Zn 3d": {"electrons_per_atom": 10.0, "centre_eV": -8.26, "lower_mark_eV": -8.6, "upper_mark_eV": -7.1}, "Al 3p": {"electrons_per_atom": 3.0, "centre_eV": -4.27, "lower_mark_eV": -8.4, "upper_mark_eV": -0.9}}, "states_at_the_fermi_level_per_eV_per_atom": 0.18, "mean_states_per_eV_per_atom_in_ranges_from_the_fermi_level": {"−1.5 to 0 eV": 0.23, "−0.3 to 0 eV": 0.19, "0 to 0.3 eV": 0.17, "0 to 1.5 eV": 0.25}, "shares_at_the_fermi_level_percent": {"Al 3p": 40, "Au 5d": 7, "Ag 4d": 5, "Zn 3d": 1, "the rest": 48}, "states_at_the_fermi_level_per_eV_per_atom_of_its_element": {"Ag 4d": 0.032, "Au 5d": 0.047, "Zn 3d": 0.005, "Al 3p": 0.28}}, "ground_state": {"method": "r²SCAN", "program": "our DFT code", "energy_above_hull_meV_per_atom": 89, "magnetic_order": "none"}, "notes_on_the_results": {"notes": ["Within 1.5 eV of the Fermi level the density of states, per eV and atom and averaged over about 0.1 eV, is highest (0.42) at +1.45 eV. Within 1.5 eV of the Fermi level it is lowest (0.16) at +0.40 eV.", "The rest of the states lies in shells that aren't named, such as most elements' outer s, or in no orbital, as between the atoms. At the Fermi level it is so large that the named shells are a poor description. Most metals' empty p shells aren't projected on, so their neighbours' counts and shares take in part of that weight."]}, "run_times": {"this_property": ["Our DFT code, r²SCAN single point with density of states (4 atoms, 10×10×10 k-mesh, 18×18×18 k-mesh for the density of states): 16 s on 4 vCPUs (AMD EPYC)."]}}